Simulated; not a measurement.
{"formula": "Hf2Sb3Te", "space_group": "Cm", "property": "orbital make-up of the electronic states", "method": {"name": "r²SCAN+rVV10, with Löwdin's projections of the states", "program": "our DFT code", "known_error": "In our tests on 61 crystals, our DFT code and VASP agreed within 0.05 eV on a centre and 1 point on a share nine times in ten, but another choice of orbitals often changes a share by 10 to 60% of itself, and typically moves a centre by 0.1 eV, or by 0.3 for an early metal's d and 0.7 for a metal's p."}, "notes": ["Our DFT code projects the states on free atoms' orbitals, made orthogonal by Löwdin's method, and our own script averages over energy, so counts and shares are approximate.", "A shell's centre is the mean energy of the middle 80% of its filled states, over all its element's atoms, and its marks are the means around their 10% and 90% points. Its count includes its share of the bonds, so a formally empty shell has one too.", "Energies are from the Fermi level, and states are counted down to −17 eV. A shell may have gaps between its marks, so its centre is a mean and needn't be a level. Weight in a distant band can pull a mark far out, and the centre too.", "Densities of states are of both spins, and are converged to about 5%, except beside narrow peaks and in dips. Those at the Fermi level are averaged over about 0.1 eV, so beside a steep edge they take in its tail.", "The rest of the states lies in shells that aren't named, such as most elements' outer s, or in no orbital, as between the atoms. Most metals' empty p shells aren't projected on, so their neighbours' counts and shares take in part of that weight.", "These states are calculated without spin–orbit coupling, which would split Hf 5d, Sb 5p and Te 5p."], "structure": {"cell": {"a": 10.51, "b": 3.701, "c": 8.657, "beta": 118.96}, "sites": [["Hf", "2a", 0, 0, 0], ["Hf", "2a", 0.3092, 0, 0.3769], ["Sb", "2a", 0.0067, 0, 0.6582], ["Sb", "2a", 0.3009, 0, 0.7193], ["Sb", "2a", 0.7474, 0, 0.0729], ["Te", "2a", 0.5616, 0, 0.2995]], "relaxed_in": "r²SCAN+rVV10", "starting_structure": "a calculated one from the Materials Project"}, "values": {"filled_shells": {"Hf 5d": {"electrons_per_atom": 3.2, "centre_eV": -2.32, "lower_mark_eV": null, "upper_mark_eV": -0.4}, "Sb 5s": {"electrons_per_atom": 1.6, "centre_eV": -9.14, "lower_mark_eV": -11.3, "upper_mark_eV": -4.6}, "Sb 5p": {"electrons_per_atom": 3.4, "centre_eV": -2.75, "lower_mark_eV": -6.6, "upper_mark_eV": -0.7}, "Te 5s": {"electrons_per_atom": 1.7, "centre_eV": -11.86, "lower_mark_eV": -12.8, "upper_mark_eV": -7.7}, "Te 5p": {"electrons_per_atom": 4.2, "centre_eV": -3.54, "lower_mark_eV": -5.8, "upper_mark_eV": -1.4}}, "states_at_the_fermi_level_per_eV_per_atom": 0.38, "mean_states_per_eV_per_atom_in_ranges_from_the_fermi_level": {"−1.5 to 0 eV": 0.7, "−0.3 to 0 eV": 0.48, "0 to 0.3 eV": 0.31, "0 to 1.5 eV": 0.26}, "shares_at_the_fermi_level_percent": {"Hf 5d": 48, "Sb 5p": 43, "Te 5p": 4, "Sb 5s": 2, "the rest": 3}, "states_at_the_fermi_level_per_eV_per_atom_of_its_element": {"Hf 5d": 0.55, "Sb 5s": 0.014, "Sb 5p": 0.33, "Te 5s": 0.005, "Te 5p": 0.096}}, "ground_state": {"method": "r²SCAN+rVV10", "program": "our DFT code", "energy_above_hull_meV_per_atom": 26, "magnetic_order": "none"}, "notes_on_the_results": {"notes": ["Part of Hf 5d lies far down, among the s bands, which pull its lower mark down to −7.7 eV, so that isn't given as a value.", "Within 1.5 eV of the Fermi level the density of states, per eV and atom and averaged over about 0.1 eV, is highest (0.92) at −1.20 eV. Within 1.5 eV of the Fermi level it is lowest (0.072) at +0.85 eV."]}, "run_times": {"this_property": ["Our DFT code, r²SCAN+rVV10 single point with density of states (6 atoms, 11×11×11 k-mesh, 20×20×20 k-mesh for the density of states): 3.5 min on 16 vCPUs (AMD EPYC)."]}}